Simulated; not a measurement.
{"formula": "CrV2Te4", "space_group": "C2/m", "property": "band gap", "method": {"name": "HSE06, without phonons or spin–orbit coupling", "program": "dft", "known_error": "In our tests HSE06 left no gap in two magnets that are measured to have one of about 1 eV or more."}, "notes": ["The calculation keeps the crystal's symmetry, so it could miss a gap that needs orbitals or charges to order, or atoms to pair.", "The remaining notes are on the crystal's structure and ground state.", "r²SCAN can give a metal moments that are too large, or that the real one lacks, and can choose the wrong order."], "structure": {"cell": {"a": 14.237, "b": 3.964, "c": 6.804, "beta": 116.13}, "sites": [["Cr", "2a", 0, 0, 0], ["V", "4i", 0.2592, 0, 0.3004], ["Te", "4i", 0.1125, 0, 0.4522], ["Te", "4i", 0.3618, 0, 0.0187]], "relaxed_in": "r²SCAN", "starting_structure": "a calculated one from the Materials Project"}, "values": {"band_gap_eV": 0.0}, "ground_state": {"method": "r²SCAN", "program": "dft", "energy_above_hull_meV_per_atom": 18, "band_gap_eV": 0.0, "band_gap_with_spin_orbit_eV": 0.0, "magnetic_order": "ferromagnetic"}, "notes_on_the_results": {"notes": ["It isn't counted as a half-metal in HSE06: the minority spin has a gap of 1.19 eV, but the Fermi level lies at or beyond its lower edge.", "The remaining notes are on the crystal's structure and ground state.", "Another structure of this formula, one from the Materials Project in space group Cm, lies 16 meV per atom below the crystal."]}, "run_times": {"this_property": ["HSE06 single point with band energies, 2 runs (7 atoms, 108 k-points, bands at 13 k-points, spin-polarised): 54 to 64 s each on 16 vCPUs (AMD EPYC).", "PBEsol+U single point, 6 runs (7 atoms, 16 k-points, spin-polarised): 6 to 7 s each on 4 vCPUs, summing to 39 s.", "PBEsol+U search for the lowest filling of the orbitals (7 atoms, 16 k-points, spin-polarised, light settings): 28 s on 4 vCPUs (AMD EPYC).", "Together these used 36 vCPU-minutes."]}}